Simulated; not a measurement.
{"formula": "Y2RuAg2", "space_group": "I4/mmm", "property": "relaxed structure and formation energy", "method": {"name": "r²SCAN", "program": "dft", "known_error": "On alloys and other crystals with few anions or none in our tests, it missed measured formation enthalpies by 0.05 eV per atom and volumes by 1.5% on average. Its competing phases and elements may have used any of our builds. Put on one zero, their energies agreed within 0.13 meV per atom in nine of ten, but about one magnetic run in fifty ended in another state."}, "notes": ["A learned potential took the relaxation's first steps, and DFT finished it. No distortion of lower symmetry was looked for, except any that an order of spins or orbitals brings, so the crystal may be unstable against one.", "The hull is built from a list of measured and predicted phases of these elements, in the same method. Most of those were relaxed by a learned potential and then loosely by DFT, which in a few left the potential's cell as it was.", "In our tests the cohesive energies of 22 transition metals missed by 0.4 eV per atom on average, and a compound carries its elements' errors in proportion.", "The states at the Fermi level are averaged over about 0.1 eV.", "The formation energy is relative to hcp Y (ferromagnetic in r²SCAN, unlike the real metal; the moments lower that metal by about 40 meV per Y atom), hcp Ru and fcc Ag.", "Our list of phases has no other structure of this formula, so none was compared."], "values": {"formation_energy_eV_per_atom": -0.354, "energy_above_hull_meV_per_atom": 0, "cohesive_energy_eV_per_atom": 4.41, "band_gap_eV": 0.0, "states_at_fermi_level_per_eV_per_atom": 0.4, "unenhanced_sommerfeld_coefficient_mJ_per_K2_per_mol_of_atoms": 0.95, "density_g_per_cm3": 7.98, "volume_Å3_per_atom": 20.59, "magnetic_order": "none", "dimensions_of_bonding": 3, "is_polar": false, "nearest_neighbours_Å": {"Ag–Ag": 2.85, "Y–Ru": 2.97}, "neighbours": {"Y": "4 Ru at 2.97 Å, 5 Ag (4 at 3.10 and 1 at 3.24 Å) and 5 Y (1 at 3.25 and 4 at 3.51 Å)", "Ru": "8 Y at 2.97 Å and 2 Ag at 3.47 Å", "Ag": "4 Ag at 2.85 Å, 5 Y (4 at 3.10 and 1 at 3.24 Å) and 1 Ru at 3.47 Å"}, "shortest_distances_of_other_pairs_Å": {"Ru–Ru": 3.51}, "lowest_mixture_of_other_formulas": [{"formula": "YAg2", "space_group": "I4/mmm", "share_of_atoms": 0.45, "formation_energy_eV_per_atom": -0.315, "structure_is_from": "the Materials Project"}, {"formula": "Y2RuAg", "space_group": "P4/mmm", "share_of_atoms": 0.4, "formation_energy_eV_per_atom": -0.395, "structure_is_from": "OQMD"}, {"formula": "YRu2", "space_group": "P6_3/mmc", "share_of_atoms": 0.15, "formation_energy_eV_per_atom": -0.314, "structure_is_from": "the Materials Project"}], "energy_above_that_mixture_meV_per_atom": -7}, "structure": {"cell": {"a": 3.513, "c": 16.689}, "sites": [["Y", "4e", 0, 0, 0.4025], ["Ru", "2a", 0, 0, 0], ["Ag", "4e", 0, 0, 0.2082]], "relaxed_in": "r²SCAN", "before_relaxation": {"source": "a guess, made by putting other elements into another crystal's structure, and relaxing or resizing it with learned potentials", "space_group": "I4/mmm", "cell": {"a": 3.526, "c": 16.447}, "sites": [["Y", "4e", 0, 0, 0.4021], ["Ru", "2a", 0, 0, 0], ["Ag", "4e", 0, 0, 0.2071]]}}, "notes_on_the_results": {"notes": ["The relaxed crystal is itself among the listed phases, one built by analogy with a form of Er₂Mg₂Ru.", "No lower state came from starting with parallel or opposed spins."]}, "run_times": {"relaxation_and_ground_state": ["The learned potential PET-MAD, first guess at the structure, which DFT may not use (5 atoms): 13 s on 4 vCPUs (AMD EPYC).", "r²SCAN single point, 10 runs: from 6 s (5 atoms, 400 k-points, light settings) to 22 s (10 atoms, 200 k-points, spin-polarised, light settings) on 4 vCPUs (AMD EPYC), summing to 1.9 min.", "r²SCAN single point (10 atoms, 288 k-points, spin-polarised, light settings): 16 s on 16 vCPUs (AMD EPYC).", "r²SCAN relaxation (5 atoms, 512 k-points, 5 steps): 12 s on 4 vCPUs (AMD EPYC).", "r²SCAN single point with band energies (5 atoms, 512 k-points, bands at 198 k-points): 17 s on 4 vCPUs (AMD EPYC).", "Together these used 15 vCPU-minutes."]}}